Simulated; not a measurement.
{"formula": "BaLu2O4", "space_group": "Pnma", "property": "self-trapping of a carrier as a small polaron", "of": {"carrier": "electron"}, "method": {"name": "r²SCAN supercell at one k-point, searched from several distortions in PBEsol, with the carrier's self-interaction avoided by taking its energy from an orbital of the distorted, neutral cell and its forces from a run with a twentieth of it", "program": "VASP 6.6.1, with our DFT code for the permittivities", "known_error": "In 34 cases in oxides and halides, of which only three were free holes, it agreed with measurement on whether a carrier traps itself."}, "notes": ["A starting distortion around a single atom was calculated for Ba and Lu, and for no other element.", "Only a few of the crystal's bonds and sites were distorted, so a trap elsewhere isn't ruled out.", "The remaining notes are on the crystal's structure and ground state.", "The gap in r²SCAN is typically 20 to 30% too narrow, by our tests."], "caution": "The crystal's structure or ground state is in some doubt; see the notes after the results.", "values": {"trapping_energy_eV": 0.0}, "structure": {"cell": {"a": 10.299, "b": 3.379, "c": 11.93}, "sites": [["Ba", "4c", 0.2463, 0.25, 0.1499], ["Lu", "4c", 0.0724, 0.25, 0.3897], ["Lu", "4c", 0.0782, 0.25, 0.8921], ["O", "4c", 0.07, 0.25, 0.5738], ["O", "4c", 0.2908, 0.25, 0.8461], ["O", "4c", 0.3866, 0.25, 0.5179], ["O", "4c", 0.4804, 0.25, 0.2825]], "relaxed_in": "r²SCAN", "starting_structure": "a calculated one from the Materials Project"}, "ground_state": {"method": "r²SCAN", "program": "our DFT code", "energy_above_hull_meV_per_atom": 0, "magnetic_order": "none"}, "notes_on_the_results": {"notes": ["The supercell has 84 atoms, and its images lie 10.1 Å apart. In that cell, at one mean-value k-point, away from Γ, VASP relaxed four starting distortions with PBEsol, in which none bound the electron, and then the likeliest of them with r²SCAN. In r²SCAN, at that k-point, the undistorted cell's lowest empty orbital is 61% on Ba, 32% on Lu and 7% on O, counting only what lies within spheres about the atoms, which would miss much of it if it is s-like.", "No self-trapped electron was found. From the likeliest starting structure it spread too far to count as localised in both functionals, even when the forces that it exerts on the atoms were artificially increased. So the trapping energy is given as 0. A large polaron, wider than the cell, isn't ruled out.", "The remaining notes are on the crystal's structure and ground state.", "Learned potentials relaxed some other structures of this formula and put them higher, and DFT didn't calculate them, so one may still be lower."]}, "run_times": {"this_property": ["Our DFT code, r²SCAN single point (28 atoms, 24 k-points): 40 s on 4 vCPUs (Intel Xeon Platinum 8259CL).", "Our DFT code, r²SCAN DFPT Γ-point phonons, permittivity and Born charges with their ground state (28 atoms, 24 k-points, further k-points of its own for the field's response): 7 s on one H100 GPU."]}}